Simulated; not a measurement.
{"formula": "CaLaIrCu", "space_group": "Amm2", "property": "electric field gradients and quadrupole couplings", "method": {"name": "r²SCAN", "program": "dft", "known_error": "These runs use's own PAW data, which differ from the ground state's."}, "notes": ["The gradients are for atoms at rest. Vzz is the tensor's principal value of largest size. A coupling is the size of eQVzz/h, for the isotope's tabulated quadrupole moment Q (Stone, IAEA, INDC(NDS)-0833, 2021).", "Spin–orbit coupling is left out, which can move the gradients at and beside Ir. In our tests it moved some heavy elements' by next to nothing, and Bi's in Bi₂Se₃ by over half."], "caution": "Some of these results are doubtful; see the notes after them.", "values": {"sites": {"Ca": {"Vzz_1e21_V_per_m2": -1.73, "asymmetry": 0.28, "isotope": "43Ca", "quadrupole_coupling_size_MHz": 1.71, "highest_NQR_line_MHz": 0.363}, "La": {"Vzz_1e21_V_per_m2": -1.0, "asymmetry": 0.98, "isotope": "139La", "quadrupole_coupling_size_MHz": 4.97, "highest_NQR_line_MHz": 0.955}, "Ir": {"Vzz_1e21_V_per_m2": -32.3, "asymmetry": 0.03, "Vzz_axis": "along a", "isotope": "191Ir", "quadrupole_coupling_size_MHz": 637, "highest_NQR_line_MHz": 319}, "Cu": {"Vzz_1e21_V_per_m2": -6.67, "asymmetry": 0.36, "isotope": "63Cu", "quadrupole_coupling_size_MHz": 35.5, "highest_NQR_line_MHz": 18.1}}}, "structure": {"cell": {"a": 4.623, "b": 4.145, "c": 9.944}, "sites": [["Ca", "2a", 0, 0, 0], ["La", "2b", 0.5, 0, 0.2843], ["Ir", "2b", 0.5, 0, 0.5861], ["Cu", "2a", 0, 0, 0.6976]], "relaxed_in": "r²SCAN", "starting_structure": "a calculated one from the Alexandria database"}, "ground_state": {"method": "r²SCAN", "program": "dft", "energy_above_hull_meV_per_atom": 54, "magnetic_order": "none"}, "notes_on_the_results": {"notes": ["By Löwdin's projections in the DFT code, Ir's d orbitals hold 8.26 electrons, and dxy + dx²−y² − (dxz + dyz)/2 − dz² is −0.03, with z along the axis of Vzz. These counts move charge from anions to cations, so they compare only between sites with like neighbours, and to about 0.03 electron. A positive imbalance makes Vzz more positive, but uneven p orbitals, which aren't counted, often outweigh it.", "The gradient at Ir is less sure than the known error says.", "At Ca, La and Cu, a coarser mesh of k-points may change the gradient by up to a quarter, or by 0.04 × 10²¹ V/m² where it is small.", "Where the asymmetry is near 1, Vzz's sign and axis say little.", "The remaining notes are on the crystal's structure and ground state.", "Another structure of this formula, one from OQMD in space group Amm2 too but with its atoms arranged differently, lies 50 meV per atom below the crystal."]}, "run_times": {"this_property": ["r²SCAN single point with electric field gradients (4 atoms, 10,368 k-points): 47 s on 16 vCPUs (Intel Xeon).", "r²SCAN single point with electric field gradients on a coarser k-mesh as a check (4 atoms, 4,320 k-points): 1.7 min on 4 vCPUs (Intel Xeon).", "r²SCAN single point (4 atoms, 2,352 k-points): 55 s on 4 vCPUs (Intel Xeon).", "Together these used 23 vCPU-minutes."]}}